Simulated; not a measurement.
{"step": "CCCC* → CCC* + C*", "face": "NiAl(110)", "about": "Part of a survey of atoms and small clusters of C, B, Si and P, some with N or O, which a precursor or co-reactant might leave in the thermal atomic layer deposition of NiAl on itself. The slab was cut from the crystal at rev-vdW-DF2's lattice (a = 2.881 Å), and is 6.2 Å thick, with its lowest 50% of atoms held and Al and Ni outermost. In rev-vdW-DF2 it had the lowest surface energy of 8 endings of 5 low-index faces that aren't polar, each in its smallest cell, at chemical potentials midway between those of the film's equilibria with its two neighbouring solids. In rev-vdW-DF2's tests of this slab with Cl, CO and an adatom, a finer k-mesh than the energies' moved an energy of adsorption by up to 0.02 eV (1.2%), a wider cell (where the site was the same) by 0.01 eV (1.1%), and more held layers by 0.04 eV (2.9%), where the percentages are of those energies' mean size.", "method": "Plane-wave PAW DFT in our DFT code. rev-vdW-DF2 made the structures and vibrations, from starts that learned potentials proposed, and r²SCAN+rVV10, optB88-vdW and RPBE are single points on those structures. optB88-vdW is close kin to rev-vdW-DF2, so their agreement shows little, and RPBE has no dispersion, so it binds large fragments too weakly. A star marks what is adsorbed. Each fragment is alone in its cell on a clean face, where a film that grows is crowded and rough. Energies are electronic, with no zero-point energy unless they say so. The slab is Al32Ni32, with its lowest 32 atoms held, in a cell of 0.94 nm² by 20 Å, with a dipole correction. Its k-mesh is 2×2 shifted for structures and 3×3 for energies, which are extrapolated from a Gaussian smearing of 0.2 eV. Each energy had a search for lower electronic states. rev-vdW-DF2's also tested for a magnet, and the other methods have spin only where it found one. Wavenumbers are with the slab held still, so by the reduced mass the stretch of a bond to one of its atoms is too low, by up to about half where that atom is much the lighter. Reactants and products are each at their lowest found, and apart, from runs that aren't among those timed here. Atoms count as bonded within 1.22 times the sum of their covalent radii plus 0.1 Å, and hollows of different stacking aren't told apart.", "search": "The learned potential PET-MAD began 18 scans and 40 guesses with the bonds half made, and refined the lowest, which it also tried at 24 other places. Another learned potential climbed from 32 copies of the lowest tops. DFT tried 3 of the lowest paths, and a lower one may exist. Moves between sites and conformers are taken to be faster than the step. One calculator jumped between all these structures, which is the likely cause of any warning on its trajectory's energy.", "known_errors": ["Against 15 barriers of small molecules on Ru, Rh, Ir and NiAl, derived from measurements (three are those of functionals that match molecular beams, one of them RPBE), the mean absolute error was 0.41 eV (46% of the mean size) in rev-vdW-DF2, 0.50 (55%) in r²SCAN+rVV10, 0.35 (39%) in optB88-vdW and 0.16 (18%) in RPBE. On average rev-vdW-DF2 put the 7 from the gas 0.56 eV (77%) too low, the 5 splittings on the surface 0.29 eV (31%) too low and the 3 recombinations 0.28 eV (22%) too high. In rev-vdW-DF2, 29 differences between them of over 0.2 eV (0.87 on average) were 58% off, and 86% had the right sign. So rev-vdW-DF2 missed our pass mark (0.2 eV and 25%, with differences under 50% off and 85% right in sign). RPBE met it. Trends between faces are barely tested. No measured case had a halogen, a precursor or a large ligand, or was on Mo or a silicide.", "No measured case had B, Si, P, a bare cluster or a C–C scission, and the error in an energy of formation grows with each atom.", "A random 162 steps were searched again on PET-MAD alone, about three times as hard and from another seed. In rev-vdW-DF2 its top was over 0.1 eV lower (about 14% of a typical barrier) in 24, and that much higher in 11. Only 10 of the lower ones were converged saddles that lead to the products, and those were at most 0.5 eV lower.", "As a test of the program alone, VASP made r²SCAN+rVV10 single points on the same structures for 1099 steps of smaller fragments without spin. Its barriers differed from our DFT code's by a mean 0.004 eV (0.6% of their mean size), and by at most 0.03."], "outcome": "The top is a saddle that was converged on DFT's forces, with a negative curvature along its mode. DFT relaxations from its two sides gave the structures before and after it. Those could stop at 0.05 eV/Å, so either may be a shelf and no true minimum.", "top_above_the_reactants_eV": {"rev-vdW-DF2": 1.47, "r²SCAN+rVV10": 1.48, "optB88-vdW": 1.59, "RPBE": 1.51, "range": "0.12 eV, 8% of their mean size (0.12 eV without RPBE)"}, "reaction_energy_eV": {"rev-vdW-DF2": 0.03, "r²SCAN+rVV10": -0.06, "optB88-vdW": 0.03, "RPBE": 0.17, "range": "0.23 eV, of values near zero (0.09 eV without RPBE)", "signs": "differ, but only by RPBE's"}, "rates": {"about": "By transition-state theory, at kT/h over the highest in free energy of the top and the two sides, with no tunnelling, diffusion or count of equivalent paths. Where two fragments meet, a constant is per site, and is to be multiplied by both coverages. The adsorbate's atoms vibrate harmonically on a rigid slab, with imaginary modes and those under 50 cm⁻¹ raised to that, which understates the entropy of what is loosely bound.", "°C": [200, 300, 400], "forward": {"rev-vdW-DF2_zero_point_change_to_the_top_eV": -0.05, "rev-vdW-DF2_prefactor_over_the_top_at_300_°C_per_s": "2.6e+12", "log10_rate_constant_per_s": {"rev-vdW-DF2": [-2.7, -0.1, 1.8], "r²SCAN+rVV10": [-2.8, -0.1, 1.7], "optB88-vdW": [-3.9, -1.1, 0.9], "RPBE": [-3.1, -0.4, 1.5], "range": [1.2, 1.0, 0.9], "range_without_RPBE": [1.2, 1.0, 0.9]}}, "backward": {"rev-vdW-DF2_zero_point_change_to_the_top_eV": -0.05, "rev-vdW-DF2_prefactor_over_the_top_at_300_°C_per_s": "6.2e+12", "log10_rate_constant_per_s": {"rev-vdW-DF2": [-2.1, 0.6, 2.4], "r²SCAN+rVV10": [-3.2, -0.4, 1.6], "optB88-vdW": [-3.4, -0.5, 1.5], "RPBE": [-1.0, 1.4, 3.1], "range": [2.4, 1.9, 1.6], "range_without_RPBE": [1.3, 1.1, 0.9]}}}, "in_rev-vdW-DF2": {"apart": {"CCCC*": "C to 2 Al and 1 Ni (×2); C to 1 Al and 1 Ni (×2)", "C*": "C to 3 Al and 2 Ni", "CCC*": "C to 1 Al and 2 Ni; C to 1 Al and 1 Ni; C to 2 Al and 1 Ni"}, "along_the_path": {"before": {"eV_against_the_top_on_the_structures_mesh": -1.03, "parting_C3–C4_Å": 1.37, "bonded": "C to 2 Al and 2 Ni (×2); C to 1 Al and 1 Ni (×2)"}, "top": {"eV_against_the_top_on_the_structures_mesh": 0.0, "parting_C3–C4_Å": 2.03, "bonded": "C to 2 Al and 2 Ni (×2); C to 1 Al and 1 Ni; C to 2 Al and 1 Ni"}, "after": {"eV_against_the_top_on_the_structures_mesh": -1.12, "parting_C3–C4_Å": 3.36, "bonded": "C to 1 Al and 2 Ni; C to 1 Al and 1 Ni; C to 2 Al and 1 Ni; C to 3 Al and 2 Ni"}}, "at_the_top": {"bonds_to_the_slab_Å": {"C1–Ni(s)": [1.93, 1.99], "C1–Al(s)": [2.18, 2.25], "C2–Ni(s)": [2.05], "C2–Al(s)": [2.05], "C3–Ni(s)": [1.93], "C3–Al(s)": [2.14, 2.22], "C4–Ni(s)": [1.83, 1.86], "C4–Al(s)": [2.1, 2.12]}, "own_bonds_Å": {"C1–C2": 1.38, "C2–C3": 1.36}, "bader_charge_e": -3.37, "bader_charges_e": {"C1": -0.86, "C2": -0.53, "C3": -0.64, "C4": -1.34}, "work_function_eV": {"clean": 4.89, "with_it": 4.99}, "d_band_centre_of_the_bonded_atoms_when_clean_eV": -1.53, "largest_move_of_a_slab_atom_Å": 0.51, "wavenumbers_cm-1": "363i 273 303 343 379 396 430 488 576 680 1035 1415", "structure_Å": "C1 0.00 0.00 0.89; C2 -1.33 -0.07 1.26; C3 -2.62 0.36 1.24; C4 -3.12 2.24 0.67; Al(s) 1.67 -1.17 0.12; Al(s) -1.41 1.35 -0.22; Ni(s) -0.81 -1.54 -0.07; Ni(s) 1.05 1.33 -0.04; Al(s) -3.26 -1.40 0.03; Ni(s) -4.18 0.79 0.19; Al(s) -4.80 3.37 0.09; Ni(s) -2.14 3.64 0.00"}}, "run_times": ["a search for a fragment's poses with the learned potential PET-MAD (68 atoms): 208 s on 16 vCPUs (AMD EPYC).", "a search for a step's saddles with the learned potential PET-MAD (68 atoms): 265 s on 16 vCPUs (Intel Xeon).", "rev-vdW-DF2 search for a saddle and its ends in our DFT code, with the learned potential PET-MAD choosing the steps, 2 runs (68 atoms): 399 to 901 s each on 16 vCPUs (Intel Xeon).", "rev-vdW-DF2 relaxation of a slab in our DFT code (64 atoms): 23 s on 16 vCPUs (AMD EPYC).", "rev-vdW-DF2 single point on a slab in our DFT code, with a search for lower electronic states, 3 runs (64 to 68 atoms): 11 to 393 s each on 16 vCPUs (AMD EPYC).", "r²SCAN+rVV10 single point on a slab in our DFT code, with a search for lower electronic states, 2 runs (64 to 68 atoms): 55 to 69 s each on 16 vCPUs (AMD EPYC).", "optB88-vdW single point on a slab in our DFT code, with a search for lower electronic states, 2 runs (64 to 68 atoms): 19 to 31 s each on 16 vCPUs (AMD EPYC).", "RPBE single point on a slab in our DFT code, with a search for lower electronic states, 2 runs (64 to 68 atoms): 16 to 29 s each on 16 vCPUs (AMD EPYC, Intel Xeon).", "searches for saddles and their ends with a learned potential, and not DFT (68 atoms): 12 s on one shared H100.", "rev-vdW-DF2 force constants of an adsorbate by finite differences in our DFT code (68 atoms): 189 s on 16 vCPUs (AMD EPYC)."]}